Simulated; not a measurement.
{"formula": "SrCa5", "space_group": "Pmmn", "property": "electric field gradients and quadrupole couplings", "method": {"name": "r²SCAN", "program": "dft", "known_error": "In our tests on 74 crystals, 83 quadrupole couplings of various elements lay typically 10% from the measured ones, and within 25% four times in five, though small ones can be far off."}, "caution": "Some of these results are doubtful; see the notes after them.", "structure": {"origin_choice": 2, "cell": {"a": 5.628, "b": 11.992, "c": 8.033}, "sites": [["Sr", "2a", 0.25, 0.25, 0.1248], ["Ca", "2a", 0.25, 0.25, 0.6222], ["Ca", "4e", 0.25, 0.5798, 0.6217], ["Ca", "4e", 0.25, 0.5831, 0.1301]], "relaxed_in": "r²SCAN", "starting_structure": "a calculated one from the Alexandria database"}, "values": {"sites": null}, "ground_state": {"method": "r²SCAN", "program": "dft", "energy_above_hull_meV_per_atom": 13, "magnetic_order": "none"}, "notes_on_the_results": {"notes": ["The gradients are for atoms at rest. Vzz is the tensor's principal value of largest size, in 10²¹ V/m², and η its asymmetry. C_Q is the size of eQVzz/h, for ⁴³Ca, which has spin 7/2 and Q = −40.8 mb (Stone, IAEA, INDC(NDS)-0833, 2021). A site's number counts its element's sites in the structure's order. None is given as a value, since a gradient at Ca didn't settle.", "At Ca1, Vzz = +0.23 along c (towards a neighbouring Sr) and η = 0.01, so ⁴³Ca has C_Q = 0.223 MHz and its highest NQR line at 0.048 MHz. A coarser mesh of k-points changes it by 19%.", "The gradient at Ca2 didn't settle, since its Vzz of about −0.07 changes by 0.05 on a coarser mesh of k-points.", "At Ca3, Vzz = −0.22 at 13° to its shortest bond (to Ca) and η = 0.80, so ⁴³Ca has C_Q = 0.215 MHz and its highest NQR line at 0.043 MHz. A coarser mesh of k-points changes it by 17%.", "Vzz at other sites: Sr +0.65.", "At another element's site that isn't called unsure, a coarser mesh of k-points may change the gradient by up to a quarter, or by 0.04 × 10²¹ V/m² where it is small."]}, "run_times": {"this_property": ["r²SCAN single point with electric field gradients, 2 runs (12 atoms): 10 s (168 k-points) and 16 s (336 k-points) on 16 vCPUs."]}}